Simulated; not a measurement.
{"formula": "MgHf3Rh4", "space_group": "R-3m", "property": "electric field gradients and quadrupole couplings", "method": {"name": "r²SCAN", "program": "dft", "known_error": "In our tests on 74 crystals, 83 quadrupole couplings of various elements lay typically 10% from the measured ones, and within 25% four times in five, though small ones can be far off."}, "notes": ["The gradients are for atoms at rest. Vzz is the tensor's principal value of largest size. A coupling is the size of eQVzz/h, for the isotope's tabulated quadrupole moment Q (Stone, IAEA, INDC(NDS)-0833, 2021). A site's number counts its element's sites in the structure's order.", "Spin–orbit coupling is left out, which can move the gradients at and beside Hf. In our tests it moved some heavy elements' by next to nothing, and Bi's in Bi₂Se₃ by over half."], "caution": "Some of these results are doubtful; see the notes after them.", "structure": {"cell": {"a": 4.557, "c": 22.318}, "sites": [["Mg", "3a", 0, 0, 0], ["Hf", "3b", 0, 0, 0.5], ["Hf", "6c", 0, 0, 0.2546], ["Rh", "6c", 0, 0, 0.1283], ["Rh", "6c", 0, 0, 0.3785]], "relaxed_in": "r²SCAN", "starting_structure": "a calculated one from the Alexandria database"}, "values": {"sites": {"Mg": {"Vzz_1e21_V_per_m2": 0.19, "asymmetry": 0.0, "Vzz_axis": "along c (towards a neighbouring Rh)", "isotope": "25Mg", "quadrupole_coupling_size_MHz": 0.892, "highest_NQR_line_MHz": 0.268}, "Hf1": {"Vzz_1e21_V_per_m2": -1.05, "asymmetry": 0.0, "isotope": "177Hf", "quadrupole_coupling_size_MHz": 85.9, "highest_NQR_line_MHz": 18.4}, "Hf2": {"Vzz_1e21_V_per_m2": 0.68, "asymmetry": 0.0, "isotope": "177Hf", "quadrupole_coupling_size_MHz": 55.4, "highest_NQR_line_MHz": 11.9}, "Rh1": {"Vzz_1e21_V_per_m2": -1.32, "asymmetry": 0.0}, "Rh2": {"Vzz_1e21_V_per_m2": 3.13, "asymmetry": 0.0}}}, "ground_state": {"method": "r²SCAN", "program": "dft", "energy_above_hull_meV_per_atom": 26, "magnetic_order": "none"}, "notes_on_the_results": {"notes": ["At Mg, a coarser mesh of k-points changes the gradient by 5%.", "At Hf1, Hf2, Rh1 and Rh2, a coarser mesh of k-points may change the gradient by up to a quarter, or by 0.04 × 10²¹ V/m² where it is small."]}, "run_times": {"this_property": ["r²SCAN single point with electric field gradients (8 atoms, 2,916 k-points): 18 s on 16 vCPUs (AMD EPYC).", "r²SCAN single point with electric field gradients (8 atoms, 1,372 k-points): 40 s on 4 vCPUs (AMD EPYC).", "Together these used 7.5 vCPU-minutes."]}}